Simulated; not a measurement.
{"step": "Si(CH3)(OH)* → CH3* + SiOH*", "face": "Ru(0001)", "about": "Part of a network of reactions for the thermal atomic layer deposition of Ru on itself. The slab was cut from the crystal at rev-vdW-DF2's lattice (a = 2.711, c = 4.276 Å), and is 6.4 Å thick, with its lowest 50% of atoms held. In rev-vdW-DF2's tests of this slab with Cl, CO and an adatom, a finer k-mesh than the energies' moved an energy of adsorption by up to 0.01 eV (0.5%), a wider cell (where the site was the same) by 0.01 eV (0.6%), and more held layers by 0.07 eV (3.3%), where the percentages are of those energies' mean size.", "method": "Plane-wave PAW DFT in our DFT code. rev-vdW-DF2 made the structures and vibrations, from starts that learned potentials proposed, and r²SCAN+rVV10, optB88-vdW and RPBE are single points on those structures. optB88-vdW is close kin to rev-vdW-DF2, so their agreement shows little, and RPBE has no dispersion, so it binds large fragments too weakly. A star marks what is adsorbed. Each fragment is alone in its cell on a clean face, where a film that grows is crowded and rough. Energies are electronic, with no zero-point energy unless they say so. The slab is Ru64, with its lowest 32 atoms held, in a cell of 1.02 nm² by 22.5 Å, with a dipole correction. Its k-mesh is 2×2 shifted for structures and 3×3 shifted for energies, which are extrapolated from a Gaussian smearing of 0.2 eV. Each energy had a search for lower electronic states. rev-vdW-DF2's also tested for a magnet, and the other methods have spin only where it found one. Wavenumbers are with the slab held still, so by the reduced mass the stretch of a bond to one of its atoms is too low, by up to about half where that atom is much the lighter. Reactants and products are each at their lowest found, and apart, from runs that aren't among those timed here. Atoms count as bonded within 1.22 times the sum of their covalent radii plus 0.1 Å, and hollows of different stacking aren't told apart.", "search": "The learned potential PET-MAD began 18 scans and 40 guesses with the bonds half made, and refined the lowest, which it also tried at 24 other places. Another learned potential climbed from 32 copies of the lowest tops. DFT tried 2 of the lowest paths, and a lower one may exist. Moves between sites and conformers are taken to be faster than the step. One calculator jumped between all these structures, which is the likely cause of any warning on its trajectory's energy.", "known_errors": ["Against 15 barriers of small molecules on Ru, Rh, Ir and NiAl, derived from measurements (three are those of functionals that match molecular beams, one of them RPBE), the mean absolute error was 0.41 eV (46% of the mean size) in rev-vdW-DF2, 0.50 (55%) in r²SCAN+rVV10, 0.35 (39%) in optB88-vdW and 0.16 (18%) in RPBE. On average rev-vdW-DF2 put the 7 from the gas 0.56 eV (77%) too low, the 5 splittings on the surface 0.29 eV (31%) too low and the 3 recombinations 0.28 eV (22%) too high. In rev-vdW-DF2, 29 differences between them of over 0.2 eV (0.87 on average) were 58% off, and 86% had the right sign. So rev-vdW-DF2 missed our pass mark (0.2 eV and 25%, with differences under 50% off and 85% right in sign). RPBE met it. Trends between faces are barely tested. No measured case had a halogen, a precursor or a large ligand, or was on Mo or a silicide.", "A random 162 steps were searched again on PET-MAD alone, about three times as hard and from another seed. In rev-vdW-DF2 its top was over 0.1 eV lower (about 14% of a typical barrier) in 24, and that much higher in 11. Only 10 of the lower ones were converged saddles that lead to the products, and those were at most 0.5 eV lower.", "As a test of the program alone, VASP made r²SCAN+rVV10 single points on the same structures for 1099 steps of smaller fragments without spin. Its barriers differed from our DFT code's by a mean 0.004 eV (0.6% of their mean size), and by at most 0.03."], "outcome": "The top is a saddle that was converged on DFT's forces, with a negative curvature along its mode. DFT relaxations from its two sides gave the structures before and after it. Those could stop at 0.05 eV/Å, so either may be a shelf and no true minimum.", "top_above_the_reactants_eV": {"rev-vdW-DF2": 0.4, "r²SCAN+rVV10": 0.37, "optB88-vdW": 0.46, "RPBE": 0.49, "range": "0.12 eV, 28% of their mean size (0.09 eV without RPBE)"}, "reaction_energy_eV": {"rev-vdW-DF2": -0.3, "r²SCAN+rVV10": -0.35, "optB88-vdW": -0.17, "RPBE": -0.11, "range": "0.24 eV, 103% of their mean size (0.18 eV without RPBE)", "signs": "agree"}, "rates": {"about": "By transition-state theory, at kT/h over the highest in free energy of the top and the two sides, with no tunnelling, diffusion or count of equivalent paths. Where two fragments meet, a constant is per site, and is to be multiplied by both coverages. The adsorbate's atoms vibrate harmonically on a rigid slab, with imaginary modes and those under 50 cm⁻¹ raised to that, which understates the entropy of what is loosely bound.", "°C": [200, 300, 400], "forward": {"rev-vdW-DF2_zero_point_change_to_the_top_eV": -0.04, "rev-vdW-DF2_prefactor_over_the_top_at_300_°C_per_s": "7.7e+12", "log10_rate_constant_per_s": {"rev-vdW-DF2": [9.0, 9.8, 10.3], "r²SCAN+rVV10": [9.4, 10.1, 10.5], "optB88-vdW": [8.5, 9.3, 9.8], "RPBE": [8.1, 9.0, 9.6], "range": [1.3, 1.1, 0.9], "range_without_RPBE": [0.9, 0.8, 0.7]}}, "backward": {"rev-vdW-DF2_zero_point_change_to_the_top_eV": 0.06, "rev-vdW-DF2_prefactor_over_the_top_at_300_°C_per_s": "2.8e+12", "log10_rate_constant_per_s": {"rev-vdW-DF2": [4.3, 5.8, 6.7], "r²SCAN+rVV10": [4.2, 5.6, 6.6], "optB88-vdW": [5.2, 6.4, 7.3], "RPBE": [5.5, 6.7, 7.5], "range": [1.3, 1.1, 0.9], "range_without_RPBE": [1.0, 0.8, 0.7]}}}, "in_rev-vdW-DF2": {"apart": {"Si(CH3)(OH)*": "Si to 3 Ru; O to 1 Ru", "CH3*": "C to 3 Ru", "SiOH*": "Si to 3 Ru"}, "along_the_path": {"before": {"eV_against_the_top_on_the_structures_mesh": -0.27, "parting_C1–Si5_Å": 1.9, "bonded": "Si to 3 Ru"}, "top": {"eV_against_the_top_on_the_structures_mesh": 0.0, "parting_C1–Si5_Å": 2.31, "bonded": "C to 1 Ru; Si to 3 Ru"}, "after": {"eV_against_the_top_on_the_structures_mesh": -0.55, "parting_C1–Si5_Å": 3.27, "bonded": "C to 3 Ru; H to 1 Ru (×2); Si to 3 Ru"}}, "at_the_top": {"bonds_to_the_slab_Å": {"C1–Ru(s)": [2.28], "Si5–Ru(s)": [2.36, 2.36, 2.37]}, "own_bonds_Å": {"C1–H2": 1.11, "C1–H3": 1.1, "C1–H4": 1.1, "C1–Si5": 2.31, "Si5–O6": 1.65, "O6–H7": 0.97}, "bader_charge_e": 0.36, "bader_charges_e": {"C1": -0.39, "H2": 0.02, "H3": 0.04, "H4": 0.04, "Si5": 1.45, "O6": -1.37, "H7": 0.58}, "work_function_eV": {"clean": 5.3, "with_it": 4.9}, "d_band_centre_of_the_bonded_atoms_when_clean_eV": -1.46, "largest_move_of_a_slab_atom_Å": 0.15, "wavenumbers_cm-1": "158i 52 102 164 166 207 233 303 314 378 587 734 811 879 1181 1378 1379 2826 2953 3019 3697", "structure_Å": "C1 0.00 0.00 2.34; H2 0.01 1.09 2.14; H3 -0.90 -0.19 2.93; H4 0.90 -0.20 2.94; Si5 0.01 -2.24 1.76; O6 0.01 -2.53 3.38; H7 0.01 -3.48 3.60; Ru(s) 0.00 -0.52 0.12; Ru(s) -1.44 -2.99 0.04; Ru(s) 1.44 -2.99 0.04"}}, "run_times": ["a search for a fragment's poses with the learned potential PET-MAD (71 atoms): 464 s on 16 vCPUs (Intel Xeon).", "a search for a step's saddles with the learned potential PET-MAD (71 atoms): 1,281 s on 16 vCPUs (Intel Xeon).", "rev-vdW-DF2 search for a saddle and its ends in our DFT code, with the learned potential PET-MAD choosing the steps (71 atoms): 446 s on 16 vCPUs (AMD EPYC).", "rev-vdW-DF2 relaxation of a slab in our DFT code (64 atoms): 29 s on 16 vCPUs (AMD EPYC).", "rev-vdW-DF2 single point on a slab in our DFT code, with a search for lower electronic states, 3 runs (64 to 71 atoms): 16 to 310 s each on 16 vCPUs (AMD EPYC).", "r²SCAN+rVV10 single point on a slab in our DFT code, with a search for lower electronic states, 2 runs (64 to 71 atoms): 130 to 220 s each on 16 vCPUs (AMD EPYC).", "optB88-vdW single point on a slab in our DFT code, with a search for lower electronic states, 2 runs (64 to 71 atoms): 32 to 63 s each on 16 vCPUs (AMD EPYC).", "RPBE single point on a slab in our DFT code, with a search for lower electronic states, 2 runs (64 to 71 atoms): 24 to 34 s each on 16 vCPUs (AMD EPYC).", "searches for saddles and their ends with a learned potential, and not DFT (71 atoms): 26 s on one shared H100.", "rev-vdW-DF2 force constants of an adsorbate by finite differences in our DFT code, 2 runs (71 atoms): 352 to 436 s each on 16 vCPUs (AMD EPYC, Intel Xeon)."]}